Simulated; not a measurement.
{"formula": "Ba2SnF8", "space_group": "C2/m", "property": "elastic stiffness", "method": {"name": "r²SCAN, from the stresses under strains of about 1% with the atoms relaxed, at 0 K", "program": "dft", "known_error": "In our tests of r²SCAN on semiconductors and insulators without moments, the bulk modulus was typically 6% from the measured one (167 crystals), and the shear modulus 4%, mostly too high (57)."}, "notes": ["The constants are the independent ones, in Voigt's notation, with x along a and y in the plane of a and b.", "The values leave out spin–orbit coupling.", "The remaining notes are on the crystal's structure and ground state.", "The gap of a halide in r²SCAN is typically 25 to 35% too narrow, by our tests."], "caution": "Some of these results are doubtful; see the notes after them.", "structure": {"cell": {"a": 10.735, "b": 8.048, "c": 4.952, "beta": 109.13}, "sites": [["Ba", "4i", 0.3363, 0, 0.6409], ["Sn", "2a", 0, 0, 0], ["F", "4i", 0.1121, 0, 0.7611], ["F", "4i", 0.4111, 0, 0.1928], ["F", "8j", 0.1197, 0.1707, 0.2442]], "relaxed_in": "r²SCAN", "starting_structure": "a calculated one from the Alexandria database"}, "values": {"bulk_modulus_GPa": null, "shear_modulus_GPa": null, "young_modulus_GPa": null, "poisson_ratio": null, "elastically_stable": null, "elastic_constants_GPa": {"C11": 98.7, "C12": 14.6, "C13": 50.1, "C22": 89.3, "C23": 22.3, "C33": 89.7, "C44": 9.2, "C55": 32.8, "C66": 4.4, "C15": -6.5, "C25": 11.4, "C35": 2.2, "C46": 6.7}, "density_g_per_cm3": 4.48}, "ground_state": {"method": "r²SCAN", "program": "dft", "energy_above_hull_meV_per_atom": 35, "magnetic_order": "none"}, "notes_on_the_results": {"notes": ["No moduli are given, since a strain in the proportions ε₄ = −0.7, ε₆ = 1 costs too little to tell whether the crystal is mechanically stable."]}, "run_times": {"this_property": ["r²SCAN relaxation in a fixed cell for the elastic constants, 9 runs (11 atoms, 96 k-points): from 8 s (3 steps) to 15 s (5 steps) on 16 vCPUs (AMD EPYC), summing to 1.8 min."]}}